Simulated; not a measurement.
{"formula": "CaRh2In3", "space_group": "Cmcm", "property": "optical response and colour of a metal", "method": {"name": "r²SCAN", "program": "dft", "known_error": "In our tests on 21 metals, its reflectance near 633 nm missed the measured one by 4 percentage points in the median, but by 19 to 28 in copper, TiN and AuAl₂, and in an earlier test by 38 in VN."}, "notes": ["The spectrum is that of independent particles, without local fields or spin–orbit coupling. The free electrons' damping isn't calculated, but taken as 0.1 eV. The transitions between bands are smeared by 0.1 eV, and their lifetimes, which would smooth peaks and dips, are left out.", "A reflectance is a flat surface's at normal incidence, and the colour is that of its mirror reflection in daylight. They and ε are means over polarisations. The film is free-standing and has that mean ε, and the sunlight is AM1.5G. The sphere is far smaller than the wavelength, and a value for a range is a mean over photon energy.", "The lowest plasmon is taken as the first energy at which ε₁ rises through zero with an ε₂ under 2, or under 5 if that zero is sharp. The strongest peak of energy loss can lie far higher. Over 8 eV ε₁ often grazes zero, so the plasmon can be many eV wide, and another zero could have counted. Its energy hasn't been tested against measurement."], "structure": {"cell": {"a": 9.723, "b": 8.754, "c": 5.954}, "sites": [["Ca", "4c", 0, 0.1061, 0.25], ["Rh", "8e", 0.271, 0, 0], ["In", "4c", 0, 0.4769, 0.25], ["In", "8g", 0.1795, 0.7656, 0.25]], "relaxed_in": "r²SCAN", "starting_structure": "a calculated one from the Alexandria database"}, "values": {"unscreened_plasma_energy_of_free_electrons_eV": 3.75, "least_unscreened_plasma_energy_over_polarisations_eV": 2.88, "polarisation_of_plasmon_and_onset": "along b", "lowest_plasmon_eV": 11.59, "interband_onset_eV": null, "reflectance_percent": {"450 nm": 42, "550 nm": 48, "633 nm": 54, "650 nm": 54}, "permittivity_at_633_nm": {"ε1": -2.9, "ε2": 14}, "interband_ε2": {"0.5 eV": 95, "0.75 eV": 43, "1 eV": 21, "1.25 eV": 15, "1.5 eV": 11, "2 eV": 13, "3 eV": 9.0, "5 eV": 7.0}, "plasmonic_quality_−ε1/ε2_at_633_nm": 0.21, "colour_CIELAB": {"L*": 75, "a*": 2, "b*": 7, "C*": 7}, "sunlight_absorbed_by_an_opaque_piece_percent": 42, "daylight_through_a_10_nm_film_percent": 37, "width_of_hyperbolic_range_eV": 0.0, "absorption_of_a_small_sphere_in_water_um2_per_um3": {"400 to 700 nm": 23, "700 to 1350 nm": 7.0}, "mean_interband_ε2_from_800_to_2500_nm": 32}, "ground_state": {"method": "r²SCAN", "program": "dft", "energy_above_hull_meV_per_atom": 49, "magnetic_order": "none"}, "notes_on_the_results": {"notes": ["The free electrons' plasma energy is 3.75 eV (3.9 along a, 4.3 along b and 2.9 along c). The plasmon is given for light polarised along b, where the crystal conducts best. That polarisation's ε₁ first rises through zero at 3.24 eV, but with an ε₂ of 7.5 that is too damped to count as a plasmon. The lowest zero that is sharp, or has little loss, is the plasmon at 11.59 eV.", "For light polarised along b, the ε₂ of the transitions between bands is already over 1 at 0.3 eV, the lowest energy that is looked at, so no onset is given. A clear window, in which it stays under 1 just above the plasmon, is looked for only where the plasmon lies under 5 eV.", "At 633 nm, by axis, ε is −5.5 + 20i along a, −6.5 + 8.5i along b and 3.2 + 13i along c. Depending on the polarisation, it reflects 59% along a, 60% along b and 42% along c, a contrast of 18 points.", "The absorption of a small sphere of it in water has no strong, clear peak between 0.5 and 5 eV, but rises to 70 μm² per μm³ by 5 eV. The sphere's plasmon needs ε₁ near −3.5 and a small ε₂.", "From 1.14 eV to 3.23 eV, ε₁ is negative for one polarisation and positive for another, and that is the widest of several such stretches. But to count as hyperbolic it has to be larger in size than ε₂ in both, and no such range is 0.05 eV wide. Within that stretch it comes nearest at 2.41 eV, where ε is −3.9 + 11i along a, −2.5 + 9.2i along b and 3.8 + 11i along c."]}, "run_times": {"this_property": ["r²SCAN single point with independent-particle optics (12 atoms, 250 k-points, 188 bands, k·p interpolation between the k-points): 4.5 min on 4 vCPUs (AMD EPYC)."]}}